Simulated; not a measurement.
{"formula": "Sc4BCl6", "space_group": "Pbam", "property": "phonon spectrum", "method": {"name": "harmonic phonons by finite displacements in r²SCAN", "program": "The DFT code for the forces and phonopy 4.13 for the interpolation, with our own scripts for the force constants and sums", "known_error": "In our tests on crystals that r²SCAN makes metals without moments, the entropy at 298 K was typically 2% from the measured one and at worst 13% too low (13 crystals), the highest optical frequency at Γ, without any longitudinal shift, typically 4% and at worst 14% (14), and the zone's boundary wasn't tested."}, "notes": ["The force constants are from frozen waves at 8 distinct wavevectors, on a superlattice that is at least 7 Å across. The softest waves were calculated again with more k-points.", "The electrons are smeared by 0.15 eV, which weakens any anomaly that comes from the Fermi surface.", "The sums over the modes are given whether or not the crystal survives to each temperature, and leave out anharmonicity, thermal expansion and the electrons' part.", "The k-points can move a metal's low modes far: in our tests a denser mesh raised one by half in one metal, and made a large imaginary one real in another.", "An instability that the Fermi surface causes between the calculated wavevectors could be missed, as could a weak one to a uniform strain.", "The Debye temperature is that of a Debye spectrum with the same mean frequency, and can lie far from the usual one, which rests on the sound waves.", "The dispersion's lines are in the reciprocal axes of the conventional cell, and run from Γ up to the wave that doubles the primitive cell. A point with * is interpolated, which is least sure for the lowest branches, and can make a real mode imaginary. On a superlattice under 10 Å across, a low mode with * can be off by half or more, as one was in our test of HfVGe.", "Wavevectors q are in the reciprocal axes of the conventional cell."], "caution": "Some of these results are doubtful; see the notes after them.", "values": {"has_imaginary_modes": null, "highest_frequency_cm-1": 558, "optical_frequencies_at_gamma_cm-1": [15, 57, 79, 79, 81, 98, 98, 106, 106, 115, 125, 131, 136, 136, 149, 158, 163, 167, 167, 168, 178, 178, 178, 178, 180, 193, 193, 194, 197, 198, 199, 208, 211, 211, 211, 222, 223, 240, 242, 243, 243, 244, 244, 245, 245, 261, 261, 262, 267, 282, 284, 287, 317, 320, 327, 349, 363, 449, 449, 541, 541, 556, 556], "frequencies_at_zone_boundary_cm-1": {"q = (1/2, 1/2, 0)": [31, 31, 38, 38, 53, 53, 65, 65, 98, 98, 114, 114, 121, 121, 136, 136, 140, 140, 166, 166, 166, 166, 168, 168, 178, 178, 178, 178, 190, 190, 196, 196, 201, 201, 211, 211, 211, 211, 222, 222, 241, 241, 243, 243, 244, 244, 246, 246, 260, 260, 262, 262, 284, 284, 308, 308, 322, 322, 354, 354, 449, 449, 541, 541, 558, 558], "q = (1/2, 0, 0)": [36, 36, 37, 37, 54, 54, 66, 66, 100, 100, 111, 111, 119, 119, 131, 131, 144, 144, 158, 158, 166, 166, 178, 178, 178, 178, 179, 179, 194, 194, 196, 196, 200, 200, 206, 206, 211, 211, 219, 219, 241, 241, 243, 243, 246, 246, 246, 246, 257, 257, 272, 272, 280, 280, 306, 306, 321, 321, 355, 355, 449, 449, 544, 544, 554, 554], "q = (0, 1/2, 0)": [37, 37, 37, 37, 55, 55, 65, 65, 100, 100, 111, 111, 119, 119, 131, 131, 144, 144, 157, 157, 166, 166, 178, 178, 178, 178, 179, 179, 194, 194, 196, 196, 201, 201, 205, 205, 211, 211, 219, 219, 241, 241, 243, 243, 246, 246, 246, 246, 257, 257, 272, 272, 280, 280, 307, 307, 320, 320, 355, 355, 449, 449, 544, 544, 554, 554], "q = (0, 0, 1/2)": [95, 101, 101, 110, 129, 129, 130, 131, 139, 142, 145, 149, 151, 153, 156, 157, 167, 168, 170, 172, 172, 179, 187, 187, 194, 195, 198, 200, 200, 201, 202, 207, 211, 218, 218, 219, 228, 229, 236, 237, 238, 238, 242, 242, 243, 247, 248, 248, 252, 253, 258, 258, 274, 279, 282, 302, 303, 308, 331, 333, 488, 488, 534, 534, 538, 538], "q = (0, 1/2, 1/2)": [98, 98, 106, 106, 129, 129, 131, 131, 142, 142, 147, 147, 150, 150, 157, 157, 164, 164, 176, 176, 181, 181, 186, 186, 193, 193, 194, 194, 202, 202, 202, 202, 209, 209, 221, 221, 235, 235, 236, 236, 238, 238, 240, 240, 246, 246, 248, 248, 253, 253, 258, 258, 277, 277, 292, 292, 305, 305, 333, 333, 488, 488, 534, 534, 538, 538], "q = (1/2, 0, 1/2)": [98, 98, 105, 105, 129, 129, 131, 131, 142, 142, 148, 148, 150, 150, 157, 157, 164, 164, 176, 176, 180, 180, 186, 186, 193, 193, 194, 194, 202, 202, 203, 203, 209, 209, 221, 221, 234, 234, 236, 236, 238, 238, 240, 240, 246, 246, 248, 248, 253, 253, 258, 258, 276, 276, 292, 292, 305, 305, 333, 333, 488, 488, 534, 534, 538, 538], "q = (1/2, 1/2, 1/2)": [101, 101, 102, 102, 129, 129, 131, 131, 142, 142, 148, 148, 151, 151, 156, 156, 167, 167, 172, 172, 173, 173, 187, 187, 198, 198, 199, 199, 201, 201, 202, 202, 214, 214, 218, 218, 228, 228, 237, 237, 238, 238, 240, 240, 245, 245, 248, 248, 253, 253, 258, 258, 276, 276, 294, 294, 305, 305, 333, 333, 488, 488, 534, 534, 538, 538]}, "dispersion_cm-1": {"(ζ, 0, 0)": {"ζ = 0": [0, 0, 0, 15, 57, 79, 79, 81, 98, 98, 106, 106, 115, 125, 131, 136, 137, 149, 158, 163, 167, 167, 169, 178, 178, 178, 178, 180, 193, 193, 194, 197, 198, 199, 208, 211, 211, 211, 222, 223, 240, 242, 243, 243, 244, 244, 245, 245, 261, 261, 262, 267, 283, 284, 287, 317, 320, 327, 349, 363, 449, 449, 541, 541, 556, 556], "ζ = 1/4*": [19, 22, 24, 31, 51, 70, 74, 75, 99, 99, 108, 111, 114, 123, 130, 135, 140, 148, 157, 162, 164, 167, 172, 178, 178, 178, 178, 182, 194, 194, 194, 198, 198, 200, 205, 210, 211, 211, 220, 221, 240, 242, 243, 243, 245, 245, 245, 246, 258, 259, 265, 274, 279, 283, 293, 316, 320, 323, 351, 361, 449, 449, 542, 543, 555, 556], "ζ = 1/2": [36, 36, 37, 37, 54, 54, 66, 66, 100, 100, 111, 111, 119, 119, 131, 131, 144, 144, 158, 158, 166, 166, 178, 178, 178, 178, 179, 179, 194, 194, 196, 196, 200, 200, 206, 206, 211, 211, 219, 219, 241, 241, 243, 243, 246, 246, 246, 246, 257, 257, 272, 272, 280, 280, 306, 306, 321, 321, 355, 355, 449, 449, 544, 544, 554, 554]}, "(0, ζ, 0)": {"ζ = 0": [0, 0, 0, 15, 57, 79, 79, 81, 98, 98, 106, 106, 115, 125, 131, 136, 137, 149, 158, 163, 167, 167, 169, 178, 178, 178, 178, 180, 193, 193, 194, 197, 198, 199, 208, 211, 211, 211, 222, 223, 240, 242, 243, 243, 244, 244, 245, 245, 261, 261, 262, 267, 283, 284, 287, 317, 320, 327, 349, 363, 449, 449, 541, 541, 556, 556], "ζ = 1/4*": [19, 24, 26, 29, 51, 72, 74, 74, 99, 99, 108, 111, 115, 123, 130, 135, 139, 148, 157, 161, 165, 167, 172, 178, 178, 178, 178, 182, 194, 194, 195, 198, 199, 199, 205, 210, 211, 211, 220, 221, 240, 242, 243, 243, 245, 245, 245, 246, 258, 259, 265, 274, 279, 282, 294, 318, 318, 323, 351, 361, 449, 449, 542, 542, 555, 555], "ζ = 1/2": [37, 37, 37, 37, 55, 55, 65, 65, 100, 100, 111, 111, 119, 119, 131, 131, 144, 144, 157, 157, 166, 166, 178, 178, 178, 178, 179, 179, 194, 194, 196, 196, 201, 201, 205, 205, 211, 211, 219, 219, 241, 241, 243, 243, 246, 246, 246, 246, 257, 257, 272, 272, 280, 280, 307, 307, 320, 320, 355, 355, 449, 449, 544, 544, 554, 554]}, "(0, 0, ζ)": {"ζ = 0": [0, 0, 0, 15, 57, 79, 79, 81, 98, 98, 106, 106, 115, 125, 131, 136, 137, 149, 158, 163, 167, 167, 169, 178, 178, 178, 178, 180, 193, 193, 194, 197, 198, 199, 208, 211, 211, 211, 222, 223, 240, 242, 243, 243, 244, 244, 245, 245, 261, 261, 262, 267, 283, 284, 287, 317, 320, 327, 349, 363, 449, 449, 541, 541, 556, 556], "ζ = 1/4*": [71, 72, 73, 90, 91, 99, 105, 111, 112, 123, 130, 132, 146, 147, 150, 161, 165, 168, 170, 170, 172, 173, 175, 178, 178, 186, 186, 191, 193, 196, 196, 200, 203, 203, 207, 208, 227, 227, 228, 231, 231, 233, 241, 241, 242, 243, 254, 254, 254, 263, 272, 279, 288, 292, 293, 300, 309, 311, 319, 329, 493, 493, 522, 522, 541, 541], "ζ = 1/2": [95, 101, 101, 110, 129, 129, 130, 131, 139, 142, 145, 149, 151, 153, 156, 157, 167, 168, 170, 172, 172, 179, 187, 187, 194, 195, 198, 200, 200, 201, 202, 207, 211, 218, 218, 219, 228, 229, 236, 237, 238, 238, 242, 242, 243, 247, 248, 248, 252, 253, 258, 258, 274, 279, 282, 302, 303, 308, 331, 333, 488, 488, 534, 534, 538, 538]}}, "density_of_states": {"bin_width_cm-1": 40, "percent_of_modes": [1, 4, 9, 12, 22, 16, 16, 9, 3, 0, 0, 1, 2, 6]}, "mean_frequency_cm-1": 227, "mean_frequency_by_element_cm-1": {"Sc": 224, "B": 502, "Cl": 182}, "debye_temperature_of_the_mean_frequency_K": 435, "widest_gap_cm-1": 86, "branch_groups": [{"branches": 60, "range_cm-1": [0, 363], "kinetic_energy_percent": {"Cl": 60, "Sc": 40}}, {"branches": 6, "range_cm-1": [449, 558], "kinetic_energy_percent": {"B": 95}}], "zero_point_energy_meV_per_atom": 42.1, "vibrational_free_energy_meV_per_atom": {"50 K": 42, "100 K": 40, "200 K": 26, "298 K": 2, "600 K": -111, "1000 K": -320}, "vibrational_entropy_J_per_K_mol_atoms": {"50 K": 1.8, "100 K": 7.4, "200 K": 18.8, "298 K": 27.2, "600 K": 43.6, "1000 K": 56.1}, "isochoric_heat_capacity_J_per_K_mol_atoms": {"50 K": 4.3, "100 K": 12.4, "200 K": 19.8, "298 K": 22.3, "600 K": 24.2, "1000 K": 24.7}, "isochoric_specific_heat_at_298_K_J_per_g_K": 0.607, "mean_on_site_force_constant_N_per_m": {"Sc": 149, "B": 165, "Cl": 78}, "rms_displacement_along_one_axis_at_298_K_Å": null, "rms_displacement_along_one_axis_at_0_K_Å": null, "rms_displacement_by_axis_at_298_K_Å": null}, "structure": {"cell": {"a": 11.987, "b": 12.188, "c": 3.6}, "sites": [["Sc", "4g", 0.1311, 0.1412, 0], ["Sc", "4h", 0.0993, 0.9108, 0.5], ["B", "2a", 0, 0, 0], ["Cl", "4g", 0.218, 0.805, 0], ["Cl", "4h", 0.0341, 0.2577, 0.5], ["Cl", "4h", 0.2422, 0.5569, 0.5]], "relaxed_in": "r²SCAN", "starting_structure": "a measured one from the Crystallography Open Database"}, "ground_state": {"method": "r²SCAN", "program": "dft", "energy_above_hull_meV_per_atom": 0, "magnetic_order": "none"}, "notes_on_the_results": {"notes": ["The zone's boundary is listed only where a wave doubles the cell. The softest mode there has 50% of its kinetic energy on Sc and 47% on Cl.", "A mode at Γ or on the zone's boundary is too soft, beside the calculation's noise, to be sure of its frequency or that it's real, so the displacements are unsettled and may be far off, and the sums at 50 to 200 K are less sure than the rest.", "It's calculated as a metal, without LO–TO splitting, so if the real crystal has a gap, the top of each band of modes may be too low.", "The remaining notes are on the crystal's structure and ground state.", "The ground state's Fermi level lies about 0.2 eV above a gap of about 0.5 eV, with 2 electrons between them for every 22 atoms."]}, "run_times": {"this_property": ["r²SCAN single point, 130 runs: from 17 s (22 atoms, 96 k-points) to 3.1 min (44 atoms, 128 k-points) on 16 vCPUs (AMD EPYC), summing to 2.9 h.", "phonopy, phonon spectrum and thermal properties from given force constants (22 atoms): 2 s on 4 vCPUs (AMD EPYC).", "phonopy, phonon density of states from given force constants (22 atoms): 2 s on 4 vCPUs (AMD EPYC).", "phonopy, phonon dispersion from given force constants (22 atoms): 1 s on 4 vCPUs (AMD EPYC).", "Together these used 47 vCPU-hours."]}}